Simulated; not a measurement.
{"formula": "CeRhAl", "space_group": "Pnma", "property": "dilute substitutional solute", "of": {"solute": "Mn"}, "method": {"name": "r²SCAN supercell, relaxed in a fixed cell and corrected for its strain", "program": "dft", "known_error": "In pure non-magnetic metals, plain r²SCAN missed 22 measured heats of solution by 0.13 eV on average and up to 0.5, 32 changes of volume by 0.6 Å³ and up to 3.8, with transition metals' the worst, and 18 bindings with a vacancy by 0.07 eV and up to 0.2, and all three heats at saturation were 0.3 to 0.7 eV too high; no compound was checked; no magnet was checked in this functional."}, "notes": ["One atom of Mn took the place of one of Al or Rh or Ce in a ferromagnetic supercell of 96 atoms that repeats every 11.1 Å, and the atoms were relaxed in the fixed cell. Each of six unlike sites was calculated.", "An element's sites are numbered in the order in which the structure lists them.", "The remaining notes are on the crystal's structure and ground state.", "r²SCAN leaves the 4f electron of trivalent Ce at the Fermi level, which can make an insulator a metal. A partly filled 4f shell has several states in r²SCAN, and a calculation can end in one that is up to 0.1 eV per atom above the lowest.", "r²SCAN can give a metal moments that are too large, or that the real one lacks, and can choose the wrong order."], "caution": "The crystal's structure or ground state is in some doubt; see the notes after the results.", "structure": {"cell": {"a": 7.108, "b": 4.236, "c": 15.767}, "sites": [["Ce", "4c", 0.026, 0.25, 0.2201], ["Ce", "4c", 0.1536, 0.25, 0.4403], ["Rh", "4c", 0.2114, 0.25, 0.0777], ["Rh", "4c", 0.2664, 0.25, 0.8174], ["Al", "4c", 0.0069, 0.25, 0.9392], ["Al", "4c", 0.1481, 0.25, 0.6499]], "relaxed_in": "r²SCAN", "starting_structure": "a calculated one from the Materials Project"}, "values": {"replaces": "Al", "site": ["Al", "4c", 0.0069, 0.25, 0.9392], "heat_of_solution_from_its_element_eV": 0.02, "chemical_potential_of_the_replaced_atom_for_that_heat_from_its_element_eV": -1.05, "heat_of_solution_at_saturation_eV": 0.02, "change_of_volume_Å3_per_solute_atom": 1.1, "solute_moment_μB": 4.0}, "ground_state": {"method": "r²SCAN", "program": "dft", "energy_above_hull_meV_per_atom": 0, "magnetic_order": "ferromagnetic", "kind_of_order_is_decided_in_this_method": false}, "notes_on_the_results": {"notes": ["Its heat of solution on Al1 is 0.02 eV, counted from antiferromagnetic δ-Mn (space group Im-3m, lower in r²SCAN than its usual form). That is for the growth of the host that favours the solute most, with a chemical potential, counted from the element at 0 K, of −1.05 eV for Al, in equilibrium with solid CeRh from the Materials Project. The heat would be 0.18 eV on Al2, 0.28 eV on Rh2, 0.45 eV on Rh1, 1.03 eV on Ce2 and 1.37 eV on Ce1, in the growth that favours each. So those differences needn't be site preferences. The Mn prefers the site of Al1 to that of Rh2 by 0.76 eV where the host is grown poorest in Al or Ce, and the site of Rh2 to that of Al1 by 0.06 eV where it is poorest in Rh. None of the compounds of Mn that were calculated would form first in that growth, so the heat at saturation is the same. With little or no cost even then, it may dissolve far beyond the dilute limit, or form a compound that isn't listed.", "With the Mn on Al1, relaxing moves the nearest atoms: 4 Rh by 0.06 Å outwards on average; 3 Al by 0.01 Å inwards. The Mn ends 0.02 Å off the site, and as nearest neighbours has 4 Rh at 2.66 to 2.78 Å, 3 Al at 2.87 Å and 1 Ce at 3.14 Å. By the cell's stress and the host's bulk modulus, each atom of Mn would swell the crystal by 1.1 Å³, or 6% of a mean atom's volume. The Mn has a moment of 3.97 μB, along the host's. It changes the crystal's net moment by +4.23 μB.", "On Al2 the Mn would change the volume by +2.0 Å³, has a moment of 4.01 μB against the host's, and has 4 Rh at 2.63 to 2.84 Å and 1 Al at 2.94 Å. On Rh2 it would change the volume by +2.5 Å³, has a moment of 3.50 μB against the host's, and has 3 Al at 2.71 to 2.78 Å and 6 Ce at 2.98 to 3.07 Å. On Rh1 it would change the volume by +0.8 Å³, has a moment of 3.34 μB against the host's, and has 5 Al at 2.64 to 2.70 Å and 4 Ce at 2.81 to 3.06 Å. On Ce2 it would change the volume by −11.9 Å³, has a moment of 4.33 μB against the host's, and has 5 Rh at 2.83 to 3.11 Å and 6 Al at 3.06 to 3.25 Å.", "No site between the atoms was calculated. Each cell was relaxed again after the Mn had been pushed 0.3 Å off its place, so that no symmetry could hold it. That gained no more than 0.02 eV. A lower form may still have been missed. Zero-point motion and the entropy of vibrations are left out.", "The remaining notes are on the crystal's structure and ground state.", "The magnetic order is undecided, since the lowest states are too close to rank with confidence."]}, "run_times": {"this_property": ["Choice of a supercell: 1 s on 16 vCPUs (AMD EPYC).", "r²SCAN single point (24 atoms, 384 k-points, spin-polarised): 6.0 min on 4 vCPUs (Intel Xeon Platinum 8488C).", "r²SCAN single point, 14 runs (spin-polarised): from 1.8 min (24 atoms, 384 k-points) to 5.6 min (96 atoms, 8 k-points) on 16 vCPUs (Intel Xeon), summing to 47 min.", "r²SCAN single point, 6 runs (96 atoms, 96 k-points, spin-polarised): 15 to 23 min each on 32 vCPUs (Intel Xeon), summing to 1.9 h.", "r²SCAN relaxation in a fixed cell, 19 runs (96 atoms, 8 k-points, spin-polarised): from 3.0 min (3 steps) to 16 min (5 steps) on 16 vCPUs (Intel Xeon), summing to 2.1 h.", "Together these used 107 vCPU-hours.", "Its runs, timed or not, include those on the perfect crystal, but not any shared ones behind its elements' energies and its competing phases."]}}